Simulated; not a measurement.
{"formula": "LaTaO4", "space_group": "P2_1/c", "property": "point defect", "of": {"defect": "La vacancy"}, "method": {"name": "HSE06 supercell at one k-point, with the atoms held where r²SCAN left them after a search in PBEsol, and corrected for its size", "program": "VASP 6.6.1, with our DFT code for the band gap and the permittivities, and pydefect 0.10.1 for the correction", "known_error": "This sort of defect wasn't checked systematically, but donors' levels deeper than 0.1 eV were 0.3 eV from measured ones on average, and anion vacancies' 0.5 eV."}, "notes": ["Charges from +3 to −3 were calculated, in a supercell of 48 atoms whose images lie 9.5 Å apart. There, at one mean-value k-point, away from Γ, VASP relaxed 65 defect structures with PBEsol, and then, with r²SCAN, the best at each charge that the defect held. A relaxation stops, often at its first step in the second functional, once it is predicted to gain under 4 meV more in the first or 8 meV in the second, and that gain is counted. One that runs out of steps may have up to 50 meV left. The size correction (after Kumagai and Oba) uses a static permittivity of 28 to 120 by axis.", "Only the nearest neighbours are listed, so longer bonds may be left out.", "The remaining notes are on the crystal's structure and ground state.", "In a wide-gap oxide of Ti, V, Nb, Ta, Mo or W, the gap in r²SCAN is typically 0 to 15% below the measured edge of absorption, by our tests."], "caution": "Some of these results are doubtful; see the notes after them.", "values": {"host_band_gap_eV": 5.03, "stable_charges": null, "transition_levels": [{"charges": "+3/+2", "above_valence_band_eV": 0.57, "below_conduction_band_eV": 4.45}, {"charges": "+2/-3", "above_valence_band_eV": null, "below_conduction_band_eV": null}]}, "structure": {"cell": {"a": 7.67, "b": 5.576, "c": 7.822, "beta": 101.4}, "sites": [["La", "4e", 0.1552, 0.2275, 0.4027], ["Ta", "4e", 0.3329, 0.7344, 0.197], ["O", "4e", 0.1183, 0.5171, 0.1686], ["O", "4e", 0.1649, -0.01, 0.1368], ["O", "4e", 0.332, 0.6662, 0.9479], ["O", "4e", 0.4474, 0.083, 0.7894]], "relaxed_in": "r²SCAN", "starting_structure": "a measured one from the Crystallography Open Database"}, "ground_state": {"method": "r²SCAN", "program": "our DFT code", "energy_above_hull_meV_per_atom": 0, "magnetic_order": "none"}, "notes_on_the_results": {"notes": ["VASP then ran HSE06 on eight of the defect's structures and on the perfect cell, with the atoms held. Those are the states that were stable in r²SCAN or might become so, and the hybrid hasn't tested any other charge. The valence-band top is the perfect cell's highest level, moved by r²SCAN's step from its k-point to the true top, and the gap of 5.0 eV is HSE06's by our DFT code. These values leave out spin–orbit coupling, which narrows the ground state's gap by 0.05 eV.", "The study in r²SCAN has these doubts. The closed shell at a charge of +1 came out unstable beside a stable open one, from whose structure it wasn't started. So a lower form or spin of it may have been missed, and its energy and levels aren't settled. With the Fermi level at the valence-band top, Ta on La's site and a distant vacancy of Ta together may cost less, so there this vacancy may turn into such a pair. The hybrid ran only on its structures, so a level beside a charge of +1 isn't settled here either.", "A hybrid can put a charge's structures and spins in another order than r²SCAN does, and tends to favour bonds between anions. So any other one that r²SCAN had relaxed was to be repeated too, if by r²SCAN's differences of energy it would come within 0.2 eV of being stable in HSE06, or within 0.8 eV where it has more such bonds than r²SCAN's choice. That added two runs, at a charge of +3 and +1, but none of them changes the stable states.", "As the Fermi level rises through the gap, the defect's charge seems to go from +3 to +2, then −3. (+3/+2) lies 0.57 eV above the valence-band top and 4.45 eV below the conduction-band bottom. (+2/−3) isn't settled, and came out 1.54 eV above the valence-band top and 3.49 eV below the conduction-band bottom. It takes more than one electron at once (negative U), and there the charge +1 lies 0.04 eV higher, 0 lies 0.48 eV higher, −1 lies 0.51 eV higher and −2 lies 0.40 eV higher.", "At a charge of −3, its 8 nearest O (at first 2.37 to 2.82 Å away) move by 0.1 to 0.3 Å outwards. At a charge of +2, with one unpaired electron and 94% of the atoms' spin on three O, one O atom nearby moves 2.6 Å, into the empty site, and then has 2 O at 1.36 Å. At a charge of +3, one O atom nearby moves 2.5 Å, into the empty site, and then has 2 O at 1.46 Å, and 5 atoms have between them formed 3 O–O bonds of 1.46 to 1.49 Å.", "At a charge of 0, HSE06 leaves a force of 1.7 eV/Å, net of any in the perfect cell, on an atom of a localised state that misses being stable by 0.48 eV, so that state might gain up to some tenths of an eV by relaxing.", "Where this defect's charge is +3, +2 or +1, an atom has left its site, or a carrier lies some way off, so the defect has no clear centre. The size correction's point charge is then put at whichever of several places, among the defect's parts, makes the correction largest. One point charge describes so extended a defect only roughly, so those energies and their levels are less sure.", "At a charge of +3, +2, +1, 0 and −1 at least one starting structure didn't settle, or rearranged the whole cell, and is left out. At a charge of −1 or above, the vacancy's holes can bond the anions around it in many ways. So further starting structures brought those anions together, or moved one towards the empty site. The most promising new structures, if any, were also relaxed in r²SCAN, and count where it finds them clearly lower. A still lower one isn't ruled out.", "In the study in r²SCAN, the last hole at a charge of +3 is bound hardly more deeply, if at all, than one that traps itself in the perfect crystal, which gains 0.70 eV with its self-interaction avoided. So it may belong or pass to the host, and that charge may not be stable. In such a compound of Ta, HSE06's gap may be too wide as well as too narrow, and the levels' depths err with it."]}, "run_times": {"this_property": ["Our DFT code, r²SCAN single point (24 atoms, 32 k-points): 9 s on 4 vCPUs (AMD EPYC 9R45).", "Our DFT code, HSE06 single point with band energies (24 atoms, 18 k-points, bands at 5 k-points): 2.4 min on 16 vCPUs (AMD EPYC).", "Our DFT code, r²SCAN single point with band energies (24 atoms, 54 k-points, bands at 4 k-points): 18 s on 4 vCPUs (Intel Xeon Platinum 8488C).", "Our DFT code, r²SCAN DFPT Γ-point phonons, permittivity and Born charges with their ground state (24 atoms, 32 k-points, further k-points of its own for the field's response): 7.3 min on 4 vCPUs (Intel Xeon Platinum 8488C).", "Our DFT code, r²SCAN DFPT Γ-point phonons with their ground state (24 atoms, 120 k-points): 90 s on 16 vCPUs (AMD EPYC).", "pydefect, finite-size charge corrections, 89 runs: 2 to 4 s each on 4 vCPUs, summing to 3.7 min.", "Its runs, timed or not, include those on the perfect crystal, and the semilocal search for the defect's structures."]}}